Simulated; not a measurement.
{"formula": "RaPb(SO4)2", "space_group": "Pmc2_1", "property": "refractive index and optical absorption", "method": {"name": "r²SCAN by independent particles, moved to HSE06's gap, without excitons, local fields, phonons or spin–orbit coupling", "program": "dft", "known_error": "In our tests on 54 crystals with direct gaps over 1.2 eV, it missed the refractive index measured below the gap by 3% on average, while Abbe numbers were about a quarter too high, and absorption near the edge was often only half the measured."}, "notes": ["If p, d or f levels of Pb form a band edge, spin–orbit coupling mixes them, which can shrink the spread between polarisations.", "The onsets share the error of HSE06's gap. In our tests on 56 compounds of Tl, Pb or Bi, HSE06 without spin–orbit coupling missed the measured gap by 0.5 eV on average, and was usually too wide.", "Coordinates of k are in the reciprocal axes of the conventional cell.", "The remaining notes are on the crystal's structure and ground state.", "Nearly all the compounds of Ra from which the hull is built are copies of like elements' compounds, so a missing competing phase is likelier than usual.", "The gap in r²SCAN is typically 20 to 30% too narrow, by our tests.", "With spin–orbit coupling a gap in r²SCAN is usually too narrow, so it needn't be nearer the real one than the gap without."], "caution": "Some of these results are doubtful; see the notes after them.", "values": {"refractive_index_at_long_wavelengths": 1.78, "electronic_permittivity": 3.16, "refractive_index_at_589_nm": 1.8, "refractive_index_at_589_nm_by_polarisation": {"along a": 1.79, "along b": 1.8, "along c": 1.8}, "birefringence_at_long_wavelengths": 0.012, "birefringence_at_589_nm": 0.012, "abbe_number": 53, "onset_of_direct_absorption_at_1_per_μm_eV": 6.19, "onset_above_band_gap_eV": 0.02, "onset_of_direct_absorption_at_10_per_μm_eV": 6.51, "direct_absorption_at_589_nm_per_μm": 0, "efficiency_of_an_ideal_solar_cell_0.5_μm_thick_by_direct_absorption_percent": 0.0}, "structure": {"cell": {"a": 5.506, "b": 7.003, "c": 8.922}, "sites": [["Ra", "2a", 0, 0.0785, 0], ["Pb", "2b", 0.5, 0.404, 0.3424], ["S", "2a", 0, 0.4304, 0.6031], ["S", "2b", 0.5, 0.0548, 0.7401], ["O", "2a", 0, 0.2865, 0.7215], ["O", "2a", 0, 0.3402, 0.4524], ["O", "2b", 0.5, 0.1257, 0.5851], ["O", "2b", 0.5, 0.2106, 0.852], ["O", "4c", 0.2208, 0.4453, 0.1135], ["O", "4c", 0.2849, 0.0714, 0.265]], "relaxed_in": "r²SCAN", "starting_structure": "a guess, made by putting other elements into another crystal's structure, with its cell estimated from like compounds, by learned potentials and a fit to DFT's volumes"}, "ground_state": {"method": "r²SCAN", "program": "dft", "energy_above_hull_meV_per_atom": 9, "magnetic_order": "none"}, "notes_on_the_results": {"notes": ["Every transition is moved up by 0.93 eV, which makes the least direct gap 6.17 eV, as in HSE06. That is also its band gap.", "The transition across r²SCAN's least direct gap, at the zone-boundary point k = (0.5, 0.5, 0), is allowed: its Kane energy 2|p|²/m is 1.33 eV, as a mean over polarisations (4.0 along a, 0.00 along b and 0.00 along c). That is summed over the 2 transitions within about 0.03 eV of the lowest.", "Some polarisation reaches 1 per μm at 6.17 eV, and at 6.45 eV all of them do, a spread of 0.28 eV. By axis, it is first reached at 6.17 eV along a, 6.35 eV along b and 6.45 eV along c.", "Up to 13 eV, the mean ε₂, smoothed by 0.1 eV, has peaks of 2.4 at 7.6 eV, 3.4 at 8.6 eV and 2.7 at 10.0 eV.", "Spin–orbit coupling, which is left out, narrows the least direct gap by 0.77 eV, and may move the onsets by as much."]}, "run_times": {"this_property": ["HSE06 single point with band energies (24 atoms, 24 k-points, bands at 7 k-points): 27 s on 32 vCPUs (Intel Xeon).", "r²SCAN single point with independent-particle optics, 2 runs (24 atoms, 48 k-points): 2.0 min (1 k-point for the optics, 56 empty bands) and 14 min (84 empty bands, k·p interpolation between the k-points) on 4 vCPUs (Intel Xeon).", "Together these used 78 vCPU-minutes."]}}